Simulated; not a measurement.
{"formula": "ScAgSn", "space_group": "P-62m", "property": "Seebeck coefficient against doping and temperature", "of": {"carriers": "holes"}, "method": {"name": "Boltzmann equation at a constant relaxation time, on HSE06's bands with spin–orbit coupling, as our own script fitted them to its levels and r²SCAN's", "program": "The DFT code and BoltzTraP2 26.3.1", "known_error": "In our tests on five undoped semimetals at 300 K, it had the wrong sign in two, and missed the measured coefficients by 8 to 79 μV/K, while it gave another, Fe₂VAl, a false gap of about 1 eV. In later tests with the DFT code on ScAs and WSi₂, whose bands overlap by over 1 eV, it had the right signs, and missed their small coefficients by up to 7 μV/K. Our only test on a doped crystal whose bands overlap by over 0.1 eV in r²SCAN was Cu₃SbSe₄, which is really a semiconductor, and there it missed measured coefficients by up to 370 μV/K."}, "notes": ["BoltzTraP2 interpolated the bands from 494 k-points that symmetry leaves distinct, and misses further points near the edges by about 2 meV.", "Each mass is that of one parabolic band with as many holes and the same conductivity or Seebeck coefficient. Those are of the holes alone, and count the undoped crystal's own among them.", "The values without an axis are for grains of all orientations side by side.", "While one sign of carrier conducts, the coefficient depends on how the relaxation time changes with energy, and not on its length. The second set of values has scattering in proportion to the density of states, which in doped crystals missed measurements by more, nearly always falling short, and sometimes had the wrong sign. Among undoped semimetals it had the measured sign in CoSi, NbP, NbAs, TaAs and ScAs, but on r²SCAN's bands not in Fe₂VAl.", "Doping only moves the Fermi level in the static crystal's bands, which is crude at 10²¹ per cm³. Phonon drag and polarons are left out, and whether the crystal can be so doped or so heated isn't calculated.", "The remaining notes are on the crystal's structure and ground state.", "A real form can lie above another if it is made at high pressure or temperature. DFT can also misrank two forms, as r²SCAN puts rutile above anatase, and hcp Co above bcc."], "caution": "Some of these results are doubtful; see the notes after them.", "values": {"net_doping_per_cm3": [1e+18, 1e+19, 1e+20, 1e+21], "seebeck_coefficient_microvolt_per_K": {"300 K": [-17, -17, -17, 27], "600 K": [-15, -15, -13, 39], "900 K": [-4, -4, 0, 47]}, "seebeck_coefficient_with_scattering_by_density_of_states_microvolt_per_K": {"300 K": [-14, -14, -14, 23], "600 K": [-11, -10, -9, 34], "900 K": [2, 2, 4, 35]}, "seebeck_coefficient_by_axis_microvolt_per_K": {"a": {"300 K": [-6, -7, -7, 25], "600 K": [2, 2, 3, 42], "900 K": [16, 16, 19, 56]}, "c": {"300 K": [-26, -26, -25, 29], "600 K": [-30, -30, -28, 35], "900 K": [-20, -20, -17, 37]}}, "conductivity_over_relaxation_time_1e18_per_ohm_m_s": {"300 K": [52, 52, 50, 48], "600 K": [53, 52, 52, 55], "900 K": [55, 55, 55, 62]}, "conductivity_over_relaxation_time_by_axis_1e18_per_ohm_m_s": {"a": {"300 K": [37, 37, 36, 37], "600 K": [36, 36, 36, 42], "900 K": [38, 38, 38, 47]}, "c": {"300 K": [82, 81, 77, 69], "600 K": [85, 85, 82, 80], "900 K": [90, 90, 89, 91]}}, "undoped_seebeck_coefficient_microvolt_per_K": {"300 K": -17, "600 K": -15, "900 K": -4}, "undoped_seebeck_coefficient_with_scattering_by_density_of_states_microvolt_per_K": {"300 K": -14, "600 K": -11, "900 K": 2}, "undoped_seebeck_coefficient_by_axis_microvolt_per_K": {"a": {"300 K": -6, "600 K": 2, "900 K": 16}, "c": {"300 K": -26, "600 K": -30, "900 K": -21}}, "undoped_conductivity_over_relaxation_time_1e18_per_ohm_m_s": {"300 K": 52, "600 K": 53, "900 K": 55}, "undoped_conductivity_over_relaxation_time_by_axis_1e18_per_ohm_m_s": {"a": {"300 K": 37, "600 K": 36, "900 K": 38}, "c": {"300 K": 82, "600 K": 85, "900 K": 90}}, "undoped_carriers_of_each_sign_per_cm3": {"300 K": 3.9e+20, "600 K": 4.5e+20, "900 K": 5.2e+20}, "fermi_level_below_the_valence_band_top_eV": {"300 K": [0.45, 0.45, 0.47, 0.61], "600 K": [0.45, 0.46, 0.47, 0.61], "900 K": [0.46, 0.46, 0.47, 0.61]}, "conductivity_mass_in_electron_masses": {"300 K": [0.5, 0.5, 0.52, 0.63], "600 K": [0.52, 0.53, 0.54, 0.61], "900 K": [0.55, 0.55, 0.56, 0.61]}, "seebeck_mass_in_electron_masses": {"300 K": [0.51, 0.51, 0.56, 1.3], "600 K": [0.67, 0.67, 0.71, 1.2], "900 K": [0.81, 0.81, 0.85, 1.2]}, "highest_power_factor_over_relaxation_time_1e10_W_per_m_K2_s": {"300 K": 3.4, "600 K": 8.2, "900 K": 14}, "doping_at_that_power_factor_per_cm3": {"300 K": 1e+21, "600 K": 1e+21, "900 K": 1e+21}, "seebeck_coefficient_at_that_power_factor_microvolt_per_K": {"300 K": 27, "600 K": 39, "900 K": 47}, "overlap_of_these_bands_eV": 0.6}, "structure": {"cell": {"a": 7.154, "c": 4.326}, "sites": [["Sc", "3f", 0.4314, 0, 0], ["Ag", "3g", 0.7523, 0, 0.5], ["Sn", "1a", 0, 0, 0], ["Sn", "2d", "1/3", "2/3", 0.5]], "relaxed_in": "r²SCAN", "starting_structure": "a measured one from the Crystallography Open Database"}, "ground_state": {"method": "r²SCAN", "program": "dft", "energy_above_hull_meV_per_atom": 8, "magnetic_order": "none"}, "notes_on_the_results": {"notes": ["The bands are r²SCAN's, corrected by a fit to HSE06's own levels at 39 k-points. Near the edges the fit misses a point that is left out of it by about 5 meV, on average.", "The bands have an overlap of 0.60 eV, against an overlap of 0.50 eV in r²SCAN with spin–orbit coupling. A narrow gap or an overlap can change much with the method, and these results with it. HSE06 was made self-consistent on a thin k-mesh, which can widen a narrow gap by about 0.05 eV.", "Within 0.3 eV of their top, the valence bands have maxima at Γ (one valley) and at Γ (one valley, 0.16 eV lower).", "If the real crystal has a gap, even HSE06 may leave it too narrow or closed, since the structure was relaxed without one, which can move the bonds that set it.", "The undoped crystal's own electrons and holes change the coefficient by 10 μV/K or more up to 10²¹ per cm³ at 300 K, up to 10²¹ at 600 K and up to 10²¹ at 900 K, and the second set's often at heavier doping and lower temperature too. Those values, of which some even have their sign reversed, hang on the overlap, and on giving electrons and holes the same relaxation time.", "The undoped values hang on the overlap, and the coefficient above all on the assumption that electrons and holes have the same relaxation time. At 900 K the two sets disagree even in its sign, so the bands alone don't settle it.", "The highest power factor is sought among the dopings of 10¹⁷ to 10²¹ per cm³ that give the coefficient the carriers' own sign, and leave the Fermi level within 0.5 eV of the overlap. At 300, 600 and 900 K it is still rising at one of those limits. At 300, 600 and 900 K its coefficient is under 100 μV/K in size, so the carriers' own conduction of heat would leave a poor thermoelectric.", "The remaining notes are on the crystal's structure and ground state.", "The crystal's relaxation began in space group Ima2 with 18 atoms in the primitive cell, and ended within 0.03 Å of the higher symmetry of space group P-62m.", "The crystal lies 8 meV per atom above another structure of this formula, one built by analogy with a form of LuAgSn, in space group P6_3mc."]}, "run_times": {"this_property": ["r²SCAN+SOC single point with band energies, 10 runs (9 atoms, 360 k-points): from 33 s (bands at 9 k-points) to 66 s (bands at 99 k-points) on 16 vCPUs (Intel Xeon), summing to 8.0 min.", "Gaussian-process model of a hybrid's correction to the bands, 3 runs: 2 to 3 s each on 4 vCPUs (AMD EPYC), summing to 8 s.", "HSE06+SOC single point with band energies, 3 runs (9 atoms, 36 k-points, light settings): from 4.1 min (bands at 9 k-points) to 7.4 min (bands at 12 k-points) on 16 vCPUs (Intel Xeon), summing to 16 min.", "BoltzTraP2, band interpolation and Boltzmann transport (9 atoms, 26 bands, 494 irreducible k-points): 24 s on 4 vCPUs (AMD EPYC).", "BoltzTraP2, band interpolation and search for valleys (9 atoms, 26 bands, 494 irreducible k-points): 16 s on 4 vCPUs (AMD EPYC).", "Together these used 6.5 vCPU-hours."]}}